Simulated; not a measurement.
{"formula": "BaHoFe4O7", "space_group": "P1", "property": "effective masses", "method": {"name": "r²SCAN+U without spin–orbit coupling or phonons, as the bare bands' conductivity masses, averaged over each edge's carriers at 300 K", "program": "Our DFT code and BoltzTraP2 26.3.1"}, "notes": ["A carrier's mass is the harmonic mean over directions.", "The distance to the next band is the least at one k-point, among the states within 0.1 eV of the edge.", "A density-of-states mass is that of one band with both spins which would hold as many carriers.", "Real 4f levels, which are left out, can lie within the gap, and then take the place of a band edge.", "The moments are held in their order, which a real crystal may have lost at 300 K. Another order, even of nearly the same energy, can halve or double a heavy mass.", "These masses can depend strongly on the U, and with the same U two codes differed by a quarter in one of our tests. Real carriers in such a crystal may hop as small polarons, which are left out.", "Coordinates of k are in the reciprocal axes of the conventional cell.", "The remaining notes are on the crystal's structure and ground state.", "Ho is calculated as trivalent, with its 4f electrons held in the core, so their moment and levels are left out. Its PAW file is pslibrary's, regenerated with an added f projector that was set by agreement with VASP.", "In our tests on oxides, the gap in r²SCAN with a U missed measured ones by 0.5 eV on average, and was about as often too wide as too narrow.", "r²SCAN+U can choose the wrong magnetic order, or give one to a crystal that really has none.", "With a U, an order of the d orbitals can distort a crystal far more than it really does."], "caution": "Some of these results are doubtful; see the notes after them.", "values": {"electron_mass_mₑ": 7.5, "electron_masses_by_direction_mₑ": {"at 10° from [111]": 4.9, "at 10° from [01−1]": 8.3, "at 8° from [1−1−1]": 13}, "electron_density_of_states_mass_mₑ": 6.7, "effective_density_of_conduction_states_at_300_K_per_cm3": 4.4e+20, "conduction_bottom_at": "near k = (−0.34, 0.13, 0.19)", "distance_to_the_next_conduction_band_of_its_spin_eV": 0.09, "distance_to_the_conduction_bottom_of_the_other_spin_eV": 0.43, "hole_mass_mₑ": 3.9, "hole_masses_by_direction_mₑ": {"at 6° from [111]": 2.9, "at 11° from [1−11]": 3.4, "at 12° from [1−1−1]": 7.1}, "hole_density_of_states_mass_mₑ": 2.2, "effective_density_of_valence_states_at_300_K_per_cm3": 8.4e+19, "valence_top_at": "zone-boundary point k = (0, 0, 0.5)", "distance_to_the_next_valence_band_of_its_spin_eV": 0.27, "distance_to_the_valence_top_of_the_other_spin_eV": 0.23}, "structure": {"cell": {"a": 6.155, "b": 6.308, "c": 6.315, "alpha": 118.41, "beta": 118.27, "gamma": 91.66}, "sites": [["Ba", "1a", 0, 0, 0], ["Ho", "1a", 0.7381, 0.2415, 0.5003], ["Fe", "1a", 0.3498, 0.6381, 0.7592], ["Fe", "1a", 0.3797, 0.6104, 0.3001], ["Fe", "1a", 0.3857, 0.1307, 0.7508], ["Fe", "1a", 0.8723, 0.6403, 0.2528], ["O", "1a", 0.4196, 0.4151, 0.4699], ["O", "1a", 0.4662, 0.011, 0.0197], ["O", "1a", 0.4977, 0.5099, 0.0188], ["O", "1a", 0.5569, 0.9714, 0.5512], ["O", "1a", 0.959, 0.5595, 0.5286], ["O", "1a", 0.982, 0.4746, 0.9975], ["O", "1a", 0.9972, 0.999, 0.4343]], "relaxed_in": "r²SCAN+U (U = 2.5 eV on Fe)", "starting_structure": "a calculated one from the Materials Project"}, "ground_state": {"method": "r²SCAN+U", "program": "our DFT code", "energy_above_hull_meV_per_atom": 47, "magnetic_order_without_4f_moments": "ferrimagnetic", "kind_of_order_is_decided_in_this_method": false}, "notes_on_the_results": {"notes": ["HSE06 puts the conduction bottom at Γ, so the electrons' masses may differ from these.", "The remaining notes are on the crystal's structure and ground state.", "The crystal's relaxation began in space group I-4 with 13 atoms in the primitive cell, and didn't keep that symmetry.", "Another structure of this formula, one from the Materials Project in space group P2_1, lies 6 meV per atom below the crystal.", "The lowest calculated mixture of competing phases rests on the fitted energy of Fe, with which that metal's compounds are usually off by 0.1 eV for each of its atoms, and seldom by over 0.3. Alloys and other metal-rich compounds of Fe are left out in r²SCAN+U, and one of them might lower the mixture.", "The magnetic order is undecided, since the lowest states are too close to rank with confidence."], "on_the_method": {"known_error": "We have no test on magnets or on bands as narrow as its electrons' and holes', whose masses depend strongly on the functional and the U, and whose real carriers often hop as small polarons."}}, "run_times": {"this_property": ["Our DFT code, r²SCAN+U single point with band energies, 5 runs (13 atoms, 6×6×6 k-mesh, spin-polarised): from 34 s (bands at 1 k-point) to 72 s (bands at 320 k-points) on 16 vCPUs (AMD EPYC), summing to 4.8 min.", "BoltzTraP2, band interpolation and Boltzmann transport (13 atoms, 8 bands, 433 irreducible k-points): 8 s on 4 vCPUs (AMD EPYC).", "Together these used 77 vCPU-minutes."]}}